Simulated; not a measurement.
{"title": "A matched pair for the selective deposition of Mo: MoCl₅, with Et₂S₂ as the inhibitor, on TiN(100) and on Al₂O₃", "precursor": "MoCl₅ [molybdenum pentachloride]", "inhibitor": "Et₂S₂ [diethyl disulfide]", "series": ["Selective deposition: MoCl₅ [molybdenum pentachloride], after each inhibitor, on two surfaces. The first is bare TiN(100), and the second is amorphous Al₂O₃ with 7.2 OH per nm²"], "method": "Plane-wave PAW DFT, on periodic slabs. Learned potentials quenched any glass and proposed the poses and paths, and r²SCAN+rVV10 refined the lowest, so it gives the structures, bond lengths and charges. The other functionals' energies are single points on those structures, with hybrids only where the slab has a gap. A lower pose or path may exist, and only a few sorts of first reaction were searched. On a layer those were up to three sorts at what is left of the surface, and one attack on the inhibitor.", "known_errors": "Such calculations failed our test of whether they predict a measured selectivity. A kinetic rule, which we fixed beforehand, turned their energies into a call of growth on one surface, on the other, or with no selectivity. It was right for 22 of 50 published cases (44%), where always saying “no selectivity” is right for 25. Of the 25 selective cases it got 6 and had 3 backwards, and it called 9 of the other 25 selective. Where all the functionals agreed it was right for 19 of 38. On 24 further cases it got 11, as does that same guess. This tests the slabs, the energies and that rule together, and says nothing of any one energy's accuracy. The simpler comparisons of rates that are given here weren't tested themselves, and neither they nor the methods' agreement should be read as a forecast of whether or where a film grows. Each surface is one small, ideal patch, which is taken to stay as it is. A rate is that of the most reactive site that was found, however scarce, so a face with few such sites can seem as reactive as one with many. Steps, grain boundaries, dirt, later reactions, the precursor's decomposition in the gas and the growth of nuclei are left out, so a ratio of first steps' rates isn't a film's selectivity. This method's transition states missed our check against measurements: r²SCAN+rVV10 put 18 of 19, mostly of small molecules on silicon and metals, lower against the gas than experiments do, and was off by 0.38 eV on average (76% of their mean size, or 3.7 decades in a rate at 250 °C), and rev-vdW-DF2 by 0.30 eV (59%). A second check judged r²SCAN+rVV10's mean errors by pass marks that we fixed beforehand. Its measurements are mostly of small molecules, and its desorptions mostly of weakly bound ones, near 200 K. The 55 free-energy barriers to desorption from metals were 22% off, mostly too high, which passes, but is no better than guessing one value for all (rev-vdW-DF2 was 30% off, mostly too low, and misses). Without Au and Ag r²SCAN+rVV10's error is 32%, which would miss. The 31 on bare oxides and graphite were 18% off, which passes (rev-vdW-DF2 was 29% off, and misses). The 20 prefactors of desorption were 1.5 decades off, mostly too high, which only just passes, but is no better than guessing one value for all. The 16 free-energy barriers to a first reaction on metals were 26% off, mostly too low, which misses (rev-vdW-DF2 was 26% off, mostly too low, and misses). The 14 free-energy barriers to a layer's decomposition on metals were 51% off, mostly too high, which misses, and is no better than guessing one value for all (rev-vdW-DF2 was 50% off, and misses). The worst was four times too high, in a perfect layer that left its fragments no free site, and 3 more layers gave no value. The 10 chances that a precursor reacts at a collision were 4.2 decades off, too high in 8, which misses, and is no better than guessing one value for all (rev-vdW-DF2 was 4.0 decades off, too high in 8, and misses). About half of those references are our estimates from the dose that saturates a face, whereas the calculation is for its best site. The 12 chances that H₂ or CH₄ reacts at a collision with a metal were 1.6 decades off, too high in 12, which passes (rev-vdW-DF2 was 1.0 decades off, too high in 10, and passes). The 43 full layers' densities were 27% off, which misses. On metals the outcome was right for 42 of 43 molecules that react on heating, and 18 of 27 that leave whole, which misses. Another 5 of its slowest cases hadn't ended. No rate was checked for a precursor of Mo, Ru or Hf, on a native oxide, or for any precursor on a layer. The Al₂O₃ slab isn't in its lowest form. The values here count from the slab as it was prepared, unless they say otherwise.", "definitions": "Energies are electronic ones, in eV, with no zero-point term. A binding energy, a top and a reaction energy count from the surface and the molecule apart, and are negative where they lie lower. A reaction's top is its highest saddle, or what stands in for one, and its products may lie higher still. Its barrier is that top above the whole molecule's bound state, as it's given. No barrier was searched between that state and the gas or a path's start, so the desorption barrier is taken as the binding's size. A reaction's values are those of the site where its path was followed, and its product may lie lower at another. A table of the fastest reaction's rates takes each method's own fastest at each temperature. But on a layer each reaction's way in from the gas was followed too, and gives the top where it's the harder step. A layer's loss counts from the intact layer, with any co-reactant apart. It's that of one of the better-held molecules, so a weaker one may go sooner, and the last ones later. A method that has no value for it is given r²SCAN+rVV10's in the fates. Those and the uptakes are a freshly dosed layer's, before any co-reactant. A star marks what is bound to the surface, and ·H a molecule or ligand that has taken up a hydrogen.", "rates": {"about": "Rates are by transition-state theory, from each named method's energies on r²SCAN+rVV10's structures, with a value for each temperature. The spread is the range of the methods' logarithms. rev-vdW-DF2 and optB88-vdW are close kin, so their agreement shows little. Gases are ideal, with their translation, rigid rotation, symmetry number and spin. Calculated vibrations are r²SCAN+rVV10's harmonic ones, of the whole molecule and of the surface's light atoms that it engages. A small imaginary one counts as real, and any under 50 cm⁻¹ is raised to that. Vibrations from the clean face are r²SCAN+rVV10's harmonic ones for the same sort of state without the inhibitor, so they leave out any entropy that crowding takes. Estimated vibrations come from a rule of ours, which turns a gas's rigid motions into soft vibrations and is fitted to calculated ones, so their prefactors are only typical ones. On 919 calculated states, most of them outside that fit, it misses the free energy's thermal part by 12% on average (about 13-fold in a rate at 280 °C), and by far more with bulky ligands, so it's shifted to match a like calculated state where there is one. Every site is taken to cover 0.2 nm², to match the calculated one, to ignore its neighbours and to trap each molecule that strikes it while it's empty. Desorption follows from that by detailed balance. “At once” marks a constant over kT/h, about 10¹³ s⁻¹, where this theory fails and no spread is given. A reaction's rate is how fast an unreacted site is converted for good, if that were its only reaction. A product can fall back until its by-product leaves, or until a further step uses it up, which is assumed to take a second. Only the time that a site spends unreacted is counted, so a rate can exceed that step's. A reaction with no barrier, whose product lies below the bound molecule, is taken straight from the gas, with no wait as that molecule, so its rate is an upper limit. A layer's group that leaves as a molecule counts as lost only once it's in the gas. The rate includes the wait for a molecule, so it can't exceed the collisions, and methods that all reach that limit may still differ on the barrier. Tunnelling, other conformers and a weakly bound molecule's free gliding are left out, so the spread isn't the whole error. These are single steps on an ideal face, and not rates of growth.", "celsius": [250, 400, 550], "pressures_Pa": {"precursor": 10, "inhibitor": 100}}, "surfaces": {"TiN(100)": {"is": "bare TiN(100)", "work_function_eV": {"r²SCAN+rVV10": 2.79}}, "Al₂O₃": {"is": "amorphous Al₂O₃ with 7.2 OH per nm²", "note": "This is one patch of 1.1 nm² of one glass, whose sites differ from each other and from other patches'.", "its_form_here": "These are the values of another form of the surface, 0.15 eV below the prepared one in r²SCAN+rVV10, to which it relaxed once a molecule was taken off.", "slab's_band_edges_from_the_vacuum_eV": {"r²SCAN+rVV10": {"highest_filled": -6.02, "lowest_empty": -1.62}, "HSE06-D3(BJ)": {"highest_filled": -6.81, "lowest_empty": -1.44}}}}, "precursor_on_the_clean_surfaces": {"TiN(100)": {"cell": "1.16 nm², 104 atoms before the gas, 3×3 k-points and 510 eV", "whole_molecule": {"held_by": "4 bonds between its Cl and the face's Ti and 1 bond between its Mo and the face's N", "shortest_distances_Å": {"its Cl to the face's Ti": 2.42, "its Mo to the face's N": 2.23}, "its_most_stretched_bond": "Mo–Cl, by 10%", "bader_charge_of_the_bound_molecule_e": -1.43, "binding_energy_eV": {"r²SCAN+rVV10": -6.57, "rev-vdW-DF2": -5.69, "optB88-vdW": -5.89, "spread": "0.88 eV (13%)"}, "vibrations": "calculated", "desorption": {"log10_prefactor_per_second_at_400_C": 18.9, "log10_rate_constant_per_second": {"r²SCAN+rVV10": [-43.1, -29.3, -20.5], "rev-vdW-DF2": [-34.6, -22.7, -15.1], "optB88-vdW": [-36.6, -24.2, -16.4], "spread": [8.5, 6.6, 5.4]}}}, "fastest_reaction_by_r²SCAN+rVV10_at_400_C": {"equation": "MoCl₅ → MoCl₄* + Cl*", "doubts": ["Some of these results are doubtful; see the notes after them."], "sort": "scission of its Mo–Cl bond", "lengths_at_its_top_Å": {"Mo–Cl, parting": 3.46}, "bader_charge_of_the_gas's_atoms_at_its_end_e": -1.78, "reaction_energy_eV": {"r²SCAN+rVV10": -6.79, "rev-vdW-DF2": -5.97, "optB88-vdW": -6.19, "spread": "0.82 eV (12%)"}, "vibrations": "calculated", "log10_prefactor_per_second_at_400_C": 12.8, "notes_on_the_results": {"doubts": ["By r²SCAN+rVV10 at 400 °C its product mostly falls back, so its rate rests on the assumed further step, and would be higher if that is quicker."]}}}}, "inhibitor_on_the_clean_surfaces": {"TiN(100)": {"cell": "1.16 nm², 104 atoms before the gas, 3×3 k-points and 510 eV", "whole_molecule": {"held_by": "1 bond between its S and the face's Ti", "shortest_distances_Å": {"its S to the face's Ti": 2.62}, "bader_charge_of_the_bound_molecule_e": -0.09, "binding_energy_eV": {"r²SCAN+rVV10": -1.08, "rev-vdW-DF2": -0.93, "optB88-vdW": -1.09, "spread": "0.16 eV (15%)"}, "vibrations": "calculated", "desorption": {"log10_prefactor_per_second_at_400_C": 17.0, "log10_rate_constant_per_second": {"r²SCAN+rVV10": [7.7, 9.8, 11.1], "rev-vdW-DF2": [9.2, 10.9, 12.0], "optB88-vdW": [7.6, 9.8, 11.0], "spread": [1.6, 1.1, 1.0]}}}, "fastest_reaction_by_r²SCAN+rVV10_at_400_C": {"equation": "Et₂S₂ → C₂H₅S* + C₂H₅S*", "doubts": ["Some of these results are doubtful; see the notes after them."], "sort": "scission of its S–S bond", "bader_charge_of_the_gas's_atoms_at_its_end_e": -1.18, "reaction_energy_eV": {"r²SCAN+rVV10": -3.01, "rev-vdW-DF2": -2.58, "optB88-vdW": -2.82, "spread": "0.43 eV (14%)"}, "vibrations": "calculated", "notes_on_the_results": {"doubts": ["No barrier was found on the path to its product, so its rate is an upper limit.", "Its reaction energy is that of a lower form of the product, to which no way was calculated."]}}}, "Al₂O₃": {"cell": "1.11 nm², 111 atoms before the gas, 1×1 k-points and 540 eV", "whole_molecule": {"held_by": "1 bond between its S and the face's Al and 1 hydrogen bond between its S and the face's H", "shortest_distances_Å": {"its S to the face's Al": 2.57, "its S to the face's H": 2.66}, "bader_charge_of_the_bound_molecule_e": 0.03, "binding_energy_eV": {"r²SCAN+rVV10": -1.1, "rev-vdW-DF2": -1.02, "optB88-vdW": -1.26, "HSE06-D3(BJ)": -1.23, "ωB97M-V": -1.15, "spread": "0.24 eV (22%)"}, "vibrations": "calculated", "desorption": {"log10_prefactor_per_second_at_400_C": 17.0, "log10_rate_constant_per_second": {"r²SCAN+rVV10": [7.8, 9.9, 11.2], "rev-vdW-DF2": [8.6, 10.5, 11.7], "optB88-vdW": [6.3, 8.7, 10.2], "HSE06-D3(BJ)": [6.6, 9.0, 10.4], "ωB97M-V": [7.4, 9.6, 10.9], "spread": [2.3, 1.8, 1.5]}}}, "reactions": "None was found, of the sorts that are searched."}}, "inhibitor_layers": {"TiN(100)": {"form": "a layer of C₂H₅S from Et₂S₂, held by S–Ti bonds (Et₂S₂ → 2 C₂H₅S*)", "doubts": ["Some of these results are doubtful; see the notes after them."], "molecules_in_the_cell": 5, "molecules_per_nm2": 2.8, "height_Å": 5.3, "bonds_to_the_face": {"S–Ti": {"for_each_molecule": 4.0, "mean_Å": 2.57}}, "share_of_the_face_hidden_from_above": 0.97, "widest_opening_from_above_Å": 0.9, "widest_opening_with_one_missing_Å": 2.7, "energy_of_adding_the_first_eV": {"r²SCAN+rVV10": -2.97, "rev-vdW-DF2": -2.53, "optB88-vdW": -2.76, "spread": "0.44 eV (15%)"}, "loss_by_heat": {"equation": "C₂H₅S* → C₂H₄ + SH*", "doubts": ["Some of these results are doubtful; see the notes after them."], "reaction_energy_with_the_by_product_in_the_gas_eV": {"r²SCAN+rVV10": 1.46, "rev-vdW-DF2": 1.34, "optB88-vdW": 1.39, "spread": "0.12 eV (8%)"}, "vibrations": "calculated and estimated", "log10_rate_per_molecule_per_second": {"rev-vdW-DF2": [-3.7, 2.9], "optB88-vdW": [-3.3, 0.7, 3.2]}, "notes_on_the_results": {"doubts": ["The layer is crowded, in that its weakest molecule gains 0.5 eV less than a lone one in r²SCAN+rVV10. Any one molecule's loss can relieve that, so a fast loss may only thin the layer."]}}, "notes_on_the_results": {"doubts": ["The program warned of the cell with 5 molecules (density in vacuum).", "The program warned of the cell with 6 molecules (density in vacuum)."]}}, "Al₂O₃": {"no_layer": "No layer was built, since by r²SCAN+rVV10 the whole molecule leaves within a second even at 100 °C, and no reaction that was found would leave a lasting product within an hour at 1 kPa and up to 400 °C."}}, "precursor_on_a_full_layer": {"TiN(100)": {"note": "These take the layer as given, though r²SCAN+rVV10 doesn't show it to stay at 550 °C.", "cell": "1.78 nm², with 240 atoms in the slab and its layer, 2×2 k-points and a cutoff of 510 eV", "doubts": ["Some of these results are doubtful; see the notes after them."], "whole_molecule": {"held_by": "the charge that it has traded with the surface, with no bond or hydrogen bond, going by distances", "shortest_distances_Å": {"its Cl to an inhibitor's S": 3.41}, "height_of_its_Mo_above_the_undisturbed_layer's_highest_heavy_atom_Å": 2.0, "bader_charge_of_the_bound_molecule_e": -0.77, "binding_energy_eV": {"r²SCAN+rVV10": -1.58, "rev-vdW-DF2": -1.16, "optB88-vdW": -1.44, "spread": "0.42 eV (27%)"}, "vibrations": "estimated", "desorption": {"log10_prefactor_per_second_at_400_C": 16.8, "log10_rate_constant_per_second": {"r²SCAN+rVV10": [3.0, 6.1, 8.1], "rev-vdW-DF2": [7.0, 9.2, 10.6], "optB88-vdW": [4.3, 7.2, 8.9], "spread": [4.0, 2.5]}}}, "notes_on_the_results": {"doubts": ["The bound precursor is partly or wholly an ion, with no bond to the face or the layer. Such ions repel, so this binding holds only for about one to a cell, and doesn't show that they would fill the sites. No hybrid checked that transfer of charge, which semilocal functionals tend to overstate."]}}}, "comparison": {"about": "These are calculated steps on ideal slabs, and no forecast of whether or where a film grows, even where the methods agree. A rule that we built on such steps called 22 of 50 published cases of selective deposition rightly (44%), where always saying “no selectivity” gets 25. What follows comes from the same states as the rates above. The precursor's uptake is how often an empty site gains it for at least a second. Where the bound molecule stays that long, every collision is assumed to count, less any that a calculated saddle before that state turns back. Otherwise it's the collisions times the chance of its likeliest reaction that leaves its central atom there. It has a range where a product can fall back or carry that atom off, or where the whole molecule, if it ignored its neighbours, would fill most sites but leaves within a second, as the further step that uses that state up takes a second or no time. Where r²SCAN+rVV10 has a by-product leave within that second, its calculated exit is the further step, and gives no range. By our own criterion the inhibitor stays where a lone molecule takes the layer's form within 100 s at 100 Pa, and then can't return to the gas within a second. A form that loses an H to a metal, or an acidic one to a bare metallic nitride's N or a metal's adsorbed O (whose hop to the metal is assumed), stays instead unless it's over 0.2 eV uphill in free energy, with that H adsorbed or gone as H₂ at 0.1 Pa, and always where we lack the H's energy. The layer is then taken to be complete, unless heat removes one of its molecules, or takes one over the top of a scission on a metal (other than a β hydrogen's), within a second, which may only thin it, and the precursor then has no rate. Nor has it where a form that wouldn't last crosses such a top, or loses one of two fragments other than H, sooner than it returns to the gas. Otherwise, where no form stays the surface is taken to be clean, though a few molecules may still break there, and where only another form does, whose layer wasn't calculated, the precursor has no rate. A layer is full by our own cut-off on what a further molecule gains, and a missing molecule's site is as it was before the inhibitor came. Further bonds, cross-links and reactions of a molecule's leftover ligands are left out, and only a few sorts of loss were searched. A form that has given off a by-product is assumed not to return, though on a hydroxylated oxide it might, by taking a neighbouring OH's proton.", "the_inhibitor's_fate": {"TiN(100)": {"rev-vdW-DF2": ["stays", "thins or decomposes", "thins or decomposes"], "optB88-vdW": ["stays", "thins or decomposes", "thins or decomposes"]}, "Al₂O₃": {"r²SCAN+rVV10": ["doesn't stay", "doesn't stay", "doesn't stay"], "rev-vdW-DF2": ["doesn't stay", "doesn't stay", "doesn't stay"], "optB88-vdW": ["doesn't stay", "doesn't stay", "doesn't stay"], "HSE06-D3(BJ)": ["doesn't stay", "doesn't stay", "doesn't stay"], "ωB97M-V": ["doesn't stay", "doesn't stay", "doesn't stay"]}}, "log10_of_the_precursor's_uptake_on_TiN(100)_over_that_on_Al₂O₃": {"without the inhibitor": {"r²SCAN+rVV10": [0.0, 0.0, 0.0], "rev-vdW-DF2": [0.0, 0.0, 0.0], "optB88-vdW": [0.0, 0.0, 0.0], "spread": [0.0, 0.0, 0.0]}}, "at_400_C": {"without the inhibitor": "By r²SCAN+rVV10, on TiN(100) the precursor binds by 6.6 eV and stays, and is assumed to be taken up at every collision, which is an upper limit, as any barrier on its way in is left out. On Al₂O₃ the precursor is taken up by reacting (O–H* + MoCl₅ → O–MoCl₄* + HCl), at about 10^4 s⁻¹. On Al₂O₃ part of that reaction's way has no calculated top, so the rate may be too high. Its calculated uptake is within tenfold on the two by all 3 methods. It's over 1 s⁻¹ on both by all 3 methods."}}, "run_times": {"about": "Measured hours of all the calculations that this pair draws on, most of which other records share. A card is a GPU.", "programs": ["dft", "dft", "PET-MAD-S 1.6.0", "simple-dftd3 1.7"], "r²SCAN+rVV10": {"core_hours": 1638.9}, "rev-vdW-DF2": {"core_hours": 148.45}, "optB88-vdW": {"core_hours": 156.38}, "HSE06-D3(BJ)": {"core_hours": 2.29, "card_hours": 0.08}, "ωB97M-V": {"core_hours": 4.33, "card_hours": 0.03}, "searches, and other runs": {"core_hours": 464.87, "card_hours": 0.14}}}